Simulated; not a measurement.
{"formula": "SrCu6Sn6", "space_group": "Immm", "property": "electric field gradients and quadrupole couplings", "method": {"name": "r²SCAN", "program": "dft", "known_error": "In our tests on 74 crystals, 83 quadrupole couplings of various elements lay typically 10% from the measured ones, and within 25% four times in five, though small ones can be far off."}, "notes": ["The gradients are for atoms at rest. Vzz is the tensor's principal value of largest size. A coupling is the size of eQVzz/h, for the isotope's tabulated quadrupole moment Q (Stone, IAEA, INDC(NDS)-0833, 2021). A site's number counts its element's sites in the structure's order.", "Spin–orbit coupling is left out, which can move the gradients at and beside Sn. In our tests it moved some heavy elements' by next to nothing, and Bi's in Bi₂Se₃ by over half.", "The remaining notes are on the crystal's structure and ground state.", "r²SCAN puts grey tin, the reference for Sn, about 0.1 eV per atom too far below white tin, the metal (against the real difference in Mehl et al., arXiv:2010.07168). So a metal's formation energy can be about 0.1 eV too high for each Sn atom, as our fit to measured intermetallics also finds, with a wide scatter. That changes its energy above the hull only where elemental Sn is a competing phase."], "caution": "Some of these results are doubtful; see the notes after them.", "values": {"sites": {"Sr": {"Vzz_1e21_V_per_m2": -1.03, "asymmetry": 0.74, "isotope": "87Sr", "quadrupole_coupling_size_MHz": 7.61, "highest_NQR_line_MHz": 1.21}, "Cu1": {"Vzz_1e21_V_per_m2": 1.14, "asymmetry": 0.56, "Vzz_axis": "along b", "isotope": "63Cu", "quadrupole_coupling_size_MHz": 6.08, "highest_NQR_line_MHz": 3.2}, "Cu2": {"Vzz_1e21_V_per_m2": 1.26, "asymmetry": 0.39, "Vzz_axis": "at 44° to its shortest bond (to Sn)", "isotope": "63Cu", "quadrupole_coupling_size_MHz": 6.69, "highest_NQR_line_MHz": 3.43}, "Sn1": {"Vzz_1e21_V_per_m2": -10.2, "asymmetry": 0.06}, "Sn2": {"Vzz_1e21_V_per_m2": -14.4, "asymmetry": 0.91}, "Sn3": {"Vzz_1e21_V_per_m2": 12.1, "asymmetry": 0.28}}}, "structure": {"cell": {"a": 5.618, "b": 9.035, "c": 9.673}, "sites": [["Sr", "2a", 0, 0, 0], ["Cu", "4h", 0, 0.252, 0.5], ["Cu", "8k", 0.25, 0.25, 0.25], ["Sn", "4g", 0, 0.3413, 0], ["Sn", "4i", 0, 0, 0.3389], ["Sn", "4j", 0.5, 0, 0.1721]], "relaxed_in": "r²SCAN", "starting_structure": "a calculated one from the Alexandria database"}, "ground_state": {"method": "r²SCAN", "program": "dft", "energy_above_hull_meV_per_atom": 137, "magnetic_order": "none"}, "notes_on_the_results": {"notes": ["By Löwdin's projections, Cu1's d orbitals hold 9.76 electrons, and dxy + dx²−y² − (dxz + dyz)/2 − dz² is +0.03, with z along the axis of Vzz; Cu2's d orbitals hold 9.76 electrons, and dxy + dx²−y² − (dxz + dyz)/2 − dz² is +0.03, with z along the axis of Vzz. These counts move charge from anions to cations, so they compare only between sites with like neighbours, and to about 0.03 electron. A positive imbalance makes Vzz more positive, but uneven p orbitals, which aren't counted, often outweigh it.", "At Sr, Sn1, Sn2 and Sn3, a coarser mesh of k-points may change the gradient by up to a quarter, or by 0.04 × 10²¹ V/m² where it is small.", "Where the asymmetry is near 1, Vzz's sign and axis say little."]}, "run_times": {"this_property": ["r²SCAN single point with electric field gradients, 2 runs (13 atoms): 23 s (360 k-points) and 33 s (768 k-points) on 16 vCPUs (Intel Xeon).", "r²SCAN single point (13 atoms, 360 k-points): 19 s on 16 vCPUs (Intel Xeon).", "Together these used 20 vCPU-minutes."]}}